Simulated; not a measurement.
{"title": "A matched pair for the selective deposition of Mo: MoO₂Cl₂, with Hhfac as the inhibitor, on TiN(100) and on Al₂O₃", "precursor": "MoO₂Cl₂ [dichlorodioxomolybdenum]", "inhibitor": "Hhfac [hexafluoroacetylacetone (enol)]", "co-reactant": "H₂ [hydrogen]", "series": ["Selective deposition: MoO₂Cl₂ [dichlorodioxomolybdenum], after each inhibitor, on two surfaces. The first is bare TiN(100), and the second is amorphous Al₂O₃ with 7.2 OH per nm²"], "method": "Plane-wave PAW DFT, on periodic slabs. Learned potentials quenched any glass and proposed the poses and paths, and r²SCAN+rVV10 refined the lowest, so it gives the structures, bond lengths and charges. The other functionals' energies are single points on those structures, with hybrids only where the slab has a gap. A lower pose or path may exist, and only a few sorts of first reaction were searched. On a layer those were up to three sorts at what is left of the surface, and one attack on the inhibitor.", "known_errors": "Such calculations failed our test of whether they predict a measured selectivity. A kinetic rule, which we fixed beforehand, turned their energies into a call of growth on one surface, on the other, or with no selectivity. It was right for 22 of 50 published cases (44%), where always saying “no selectivity” is right for 25. Of the 25 selective cases it got 6 and had 3 backwards, and it called 9 of the other 25 selective. Where all the functionals agreed it was right for 19 of 38. On 24 further cases it got 11, as does that same guess. This tests the slabs, the energies and that rule together, and says nothing of any one energy's accuracy. The simpler comparisons of rates that are given here weren't tested themselves, and neither they nor the methods' agreement should be read as a forecast of whether or where a film grows. Each surface is one small, ideal patch, which is taken to stay as it is. A rate is that of the most reactive site that was found, however scarce, so a face with few such sites can seem as reactive as one with many. Steps, grain boundaries, dirt, later reactions, the precursor's decomposition in the gas and the growth of nuclei are left out, so a ratio of first steps' rates isn't a film's selectivity. This method's transition states missed our check against measurements: r²SCAN+rVV10 put 18 of 19, mostly of small molecules on silicon and metals, lower against the gas than experiments do, and was off by 0.38 eV on average (76% of their mean size, or 3.7 decades in a rate at 250 °C), and rev-vdW-DF2 by 0.30 eV (59%). A second check judged r²SCAN+rVV10's mean errors by pass marks that we fixed beforehand. Its measurements are mostly of small molecules, and its desorptions mostly of weakly bound ones, near 200 K. The 55 free-energy barriers to desorption from metals were 22% off, mostly too high, which passes, but is no better than guessing one value for all (rev-vdW-DF2 was 30% off, mostly too low, and misses). Without Au and Ag r²SCAN+rVV10's error is 32%, which would miss. The 31 on bare oxides and graphite were 18% off, which passes (rev-vdW-DF2 was 29% off, and misses). The 20 prefactors of desorption were 1.5 decades off, mostly too high, which only just passes, but is no better than guessing one value for all. The 16 free-energy barriers to a first reaction on metals were 26% off, mostly too low, which misses (rev-vdW-DF2 was 26% off, mostly too low, and misses). The 14 free-energy barriers to a layer's decomposition on metals were 51% off, mostly too high, which misses, and is no better than guessing one value for all (rev-vdW-DF2 was 50% off, and misses). The worst was four times too high, in a perfect layer that left its fragments no free site, and 3 more layers gave no value. The 10 chances that a precursor reacts at a collision were 4.2 decades off, too high in 8, which misses, and is no better than guessing one value for all (rev-vdW-DF2 was 4.0 decades off, too high in 8, and misses). About half of those references are our estimates from the dose that saturates a face, whereas the calculation is for its best site. The 12 chances that H₂ or CH₄ reacts at a collision with a metal were 1.6 decades off, too high in 12, which passes (rev-vdW-DF2 was 1.0 decades off, too high in 10, and passes). The 43 full layers' densities were 27% off, which misses. On metals the outcome was right for 42 of 43 molecules that react on heating, and 18 of 27 that leave whole, which misses. Another 5 of its slowest cases hadn't ended. No rate was checked for a precursor of Mo, Ru or Hf, on a native oxide, or for any precursor on a layer. The Al₂O₃ slab isn't in its lowest form. The values here count from the slab as it was prepared, unless they say otherwise.", "definitions": "Energies are electronic ones, in eV, with no zero-point term. A binding energy, a top and a reaction energy count from the surface and the molecule apart, and are negative where they lie lower. A reaction's top is its highest saddle, or what stands in for one, and its products may lie higher still. Its barrier is that top above the whole molecule's bound state, as it's given. No barrier was searched between that state and the gas or a path's start, so the desorption barrier is taken as the binding's size. A reaction's values are those of the site where its path was followed, and its product may lie lower at another. A table of the fastest reaction's rates takes each method's own fastest at each temperature. But on a layer each reaction's way in from the gas was followed too, and gives the top where it's the harder step. A layer's loss counts from the intact layer, with any co-reactant apart. It's that of one of the better-held molecules, so a weaker one may go sooner, and the last ones later. A method that has no value for it is given r²SCAN+rVV10's in the fates. Those and the uptakes are a freshly dosed layer's, before any co-reactant. A star marks what is bound to the surface, and ·H a molecule or ligand that has taken up a hydrogen.", "rates": {"about": "Rates are by transition-state theory, from each named method's energies on r²SCAN+rVV10's structures, with a value for each temperature. The spread is the range of the methods' logarithms. rev-vdW-DF2 and optB88-vdW are close kin, so their agreement shows little. Gases are ideal, with their translation, rigid rotation, symmetry number and spin. Calculated vibrations are r²SCAN+rVV10's harmonic ones, of the whole molecule and of the surface's light atoms that it engages. A small imaginary one counts as real, and any under 50 cm⁻¹ is raised to that. Vibrations from the clean face are r²SCAN+rVV10's harmonic ones for the same sort of state without the inhibitor, so they leave out any entropy that crowding takes. Estimated vibrations come from a rule of ours, which turns a gas's rigid motions into soft vibrations and is fitted to calculated ones, so their prefactors are only typical ones. On 919 calculated states, most of them outside that fit, it misses the free energy's thermal part by 12% on average (about 13-fold in a rate at 280 °C), and by far more with bulky ligands, so it's shifted to match a like calculated state where there is one. Every site is taken to cover 0.2 nm², to match the calculated one, to ignore its neighbours and to trap each molecule that strikes it while it's empty. Desorption follows from that by detailed balance. “At once” marks a constant over kT/h, about 10¹³ s⁻¹, where this theory fails and no spread is given. A reaction's rate is how fast an unreacted site is converted for good, if that were its only reaction. A product can fall back until its by-product leaves, or until a further step uses it up, which is assumed to take a second. Only the time that a site spends unreacted is counted, so a rate can exceed that step's. A reaction with no barrier, whose product lies below the bound molecule, is taken straight from the gas, with no wait as that molecule, so its rate is an upper limit. A layer's group that leaves as a molecule counts as lost only once it's in the gas. An H atom that splits off an arriving molecule on a metal is assumed not to return. The rate includes the wait for a molecule, so it can't exceed the collisions, and methods that all reach that limit may still differ on the barrier. Tunnelling, other conformers and a weakly bound molecule's free gliding are left out, so the spread isn't the whole error. These are single steps on an ideal face, and not rates of growth.", "celsius": [250, 400, 550], "pressures_Pa": {"precursor": 10, "inhibitor": 100, "co-reactant": 100}}, "surfaces": {"TiN(100)": {"is": "bare TiN(100)", "work_function_eV": {"r²SCAN+rVV10": 2.79}}, "Al₂O₃": {"is": "amorphous Al₂O₃ with 7.2 OH per nm²", "note": "This is one patch of 1.1 nm² of one glass, whose sites differ from each other and from other patches'.", "slab's_band_edges_from_the_vacuum_eV": {"r²SCAN+rVV10": {"highest_filled": -6.72, "lowest_empty": -2.14}, "HSE06-D3(BJ)": {"highest_filled": -7.6, "lowest_empty": -1.92}}}}, "precursor_on_the_clean_surfaces": {"TiN(100)": {"whole_molecule": {"held_by": "2 bonds between its O and the face's Ti, 1 bond between its Mo and the face's N and 2 bonds between its Cl and the face's Ti", "shortest_distances_Å": {"its O to the face's Ti": 1.91, "its Mo to the face's N": 2.03, "its Cl to the face's Ti": 2.45}, "its_most_stretched_bond": "Mo–Cl, by 13%", "bader_charge_of_the_bound_molecule_e": -1.6, "binding_energy_eV": {"r²SCAN+rVV10": -4.87, "rev-vdW-DF2": -4.16, "optB88-vdW": -4.36, "spread": "0.71 eV (15%)"}, "vibrations": "calculated", "desorption": {"log10_prefactor_per_second_at_400_C": 18.5, "log10_rate_constant_per_second": {"r²SCAN+rVV10": [-27.1, -16.9, -10.5], "rev-vdW-DF2": [-20.3, -11.6, -6.1], "optB88-vdW": [-22.2, -13.1, -7.4], "spread": [6.8, 5.3, 4.4]}}}, "fastest_reaction_by_r²SCAN+rVV10_at_400_C": {"equation": "MoO₂Cl₂ → MoO₂Cl* + Cl*", "doubts": ["Some of these results are doubtful; see the notes after them."], "sort": "scission of its Mo–Cl bond", "lengths_at_its_top_Å": {"Mo–Cl, parting": 4.0}, "bader_charge_of_the_gas's_atoms_at_its_end_e": -1.69, "reaction_energy_eV": {"r²SCAN+rVV10": -4.26, "rev-vdW-DF2": -3.53, "optB88-vdW": -3.77, "spread": "0.73 eV (17%)"}, "vibrations": "calculated", "log10_prefactor_per_second_at_400_C": 12.6, "notes_on_the_results": {"doubts": ["By r²SCAN+rVV10 at 400 °C its product mostly falls back, so its rate rests on the assumed further step, and would be higher if that is quicker."]}}}, "Al₂O₃": "It isn't given here."}, "inhibitor_on_the_clean_surfaces": {"TiN(100)": {"whole_molecule": {"held_by": "2 bonds between its O and the face's Ti and 1 bond between its C and the face's Ti", "shortest_distances_Å": {"its O to the face's Ti": 2.01, "its C to the face's Ti": 2.32}, "its_most_stretched_bond": "C–O, by 12%", "bader_charge_of_the_bound_molecule_e": -1.39, "binding_energy_eV": {"r²SCAN+rVV10": -3.35, "rev-vdW-DF2": -2.72, "optB88-vdW": -3.03, "spread": "0.63 eV (19%)"}, "vibrations": "calculated", "desorption": {"log10_prefactor_per_second_at_400_C": 19.0, "log10_rate_constant_per_second": {"r²SCAN+rVV10": [-12.3, -5.3, -0.9], "rev-vdW-DF2": [-6.2, -0.6, 3.0], "optB88-vdW": [-9.3, -2.9, 1.0], "spread": [6.1, 4.7, 3.9]}}}, "fastest_reaction_by_r²SCAN+rVV10_at_400_C": {"equation": "Hhfac → hfac* + H*, by O–H scission, with the H going to the face's N", "doubts": ["Some of these results are doubtful; see the notes after them."], "sort": "scission of its O–H bond at the face's N", "lengths_at_its_top_Å": {"O–H, parting": 1.22, "H–N, forming": 1.27}, "bader_charge_of_the_gas's_atoms_at_its_end_e": -1.34, "reaction_energy_eV": {"r²SCAN+rVV10": -2.98, "rev-vdW-DF2": -2.24, "optB88-vdW": -2.57, "spread": "0.74 eV (25%)"}, "vibrations": "calculated", "log10_prefactor_per_second_at_400_C": 12.0, "notes_on_the_results": {"doubts": ["By r²SCAN+rVV10 at 400 °C its H could return within a second, so its rate holds only if that H is carried off."]}}}, "Al₂O₃": {"cell": "1.11 nm², 111 atoms before the gas, 1×1 k-points and 570 eV", "whole_molecule": {"held_by": "1 bond between its O and the face's Al, 1 hydrogen bond between its H and the face's O and 1 hydrogen bond between its F and the face's H", "shortest_distances_Å": {"its O to the face's Al": 1.91, "its H to the face's O": 1.44, "its F to the face's H": 2.06}, "its_most_stretched_bond": "O–H, by 4%", "bader_charge_of_the_bound_molecule_e": -0.14, "binding_energy_eV": {"r²SCAN+rVV10": -1.39, "rev-vdW-DF2": -1.18, "optB88-vdW": -1.42, "HSE06-D3(BJ)": -1.2, "ωB97M-V": -1.29, "spread": "0.24 eV (17%)"}, "vibrations": "calculated", "desorption": {"log10_prefactor_per_second_at_400_C": 18.8, "log10_rate_constant_per_second": {"r²SCAN+rVV10": [6.3, 9.1, 10.8], "rev-vdW-DF2": [8.3, 10.7, 12.1], "optB88-vdW": [6.0, 8.9, 10.7], "HSE06-D3(BJ)": [8.1, 10.5, 12.0], "ωB97M-V": [7.3, 9.9, 11.5], "spread": [2.3, 1.8, 1.4]}}}, "fastest_reaction_by_r²SCAN+rVV10_at_400_C": {"equation": "OH* + Hhfac → hfac* + H₂O (one of its paths)", "sort": "condensation of its O–H with the face's O–H group", "lengths_at_its_top_Å": {"O–H, parting": 2.13, "H–O, forming": 0.97, "Al–O, forming": 2.38}, "reaction_energy_with_the_by_product_in_the_gas_eV": {"r²SCAN+rVV10": -0.6, "rev-vdW-DF2": -0.46, "optB88-vdW": -0.63, "HSE06-D3(BJ)": -0.57, "ωB97M-V": -0.59, "spread": "0.17 eV (28%)"}, "the_same_with_the_product_settled_to_a_lower_form_which_the_rates_do_not_use_eV": {"r²SCAN+rVV10": -0.92, "rev-vdW-DF2": -0.71, "optB88-vdW": -0.99, "HSE06-D3(BJ)": -0.87, "ωB97M-V": -0.99, "spread": "0.28 eV (30%)"}, "desorption_barrier_of_the_by_product_eV": {"r²SCAN+rVV10": 0.72, "rev-vdW-DF2": 0.61, "optB88-vdW": 0.66, "HSE06-D3(BJ)": 0.56, "ωB97M-V": 0.7, "spread": "0.16 eV (22%)"}, "vibrations": "calculated", "log10_prefactor_per_second_at_400_C": 12.7}, "other_reactions": [{"equation": "Hhfac → hfac* + H*, by O–H scission", "r²SCAN+rVV10": {"reaction_energy_eV": -1.04}, "notes_on_the_results": {"doubts": ["No barrier was found.", "At 400 °C its product mostly falls back."]}}, {"equation": "OH* + Hhfac → hfac* + H₂O (one of its paths)", "r²SCAN+rVV10": {"reaction_energy_with_the_by_product_in_the_gas_eV": -0.09}, "notes_on_the_results": {"doubts": ["No barrier was found."]}}]}}, "inhibitor_layers": {"TiN(100)": {"form": "a layer of C₅HO₂F₆ from Hhfac, held by O–Ti bonds (Hhfac → C₅HO₂F₆* + ½ H₂)", "doubts": ["Some of these results are doubtful; see the notes after them."], "molecules_in_the_cell": 5, "molecules_per_nm2": 2.8, "height_Å": 5.3, "bonds_to_the_face": {"O–Ti": {"for_each_molecule": 2.0, "mean_Å": 1.95}, "F–Ti": {"for_each_molecule": 0.2, "mean_Å": 2.37}}, "share_of_the_face_hidden_from_above": 0.97, "widest_opening_from_above_Å": 1.1, "widest_opening_with_one_missing_Å": 2.9, "energy_of_adding_the_first_eV": {"r²SCAN+rVV10": -3.36, "rev-vdW-DF2": -2.62, "optB88-vdW": -3.01, "spread": "0.74 eV (22%)"}, "loss_by_H₂": {"equation": "C₅HF₆O₂* + H₂ → Hhfac + H*", "doubts": ["Some of these results are doubtful; see the notes after them."], "reaction_energy_with_the_by_product_in_the_gas_eV": {"r²SCAN+rVV10": 2.77, "rev-vdW-DF2": 2.21, "optB88-vdW": 2.76, "spread": "0.56 eV (20%)"}, "vibrations": "calculated", "log10_rate_per_molecule_per_second": {"r²SCAN+rVV10": [-16.7, -10.7, -7.0], "rev-vdW-DF2": [-11.6, -7.9, -5.8], "optB88-vdW": [-16.6, -10.6, -6.9], "spread": [2.8, 1.2]}, "notes_on_the_results": {"doubts": ["Its saddle is DFT's version of a proposed path's top, and wasn't joined to the reactants and the product, so a higher one may lie on the way.", "The layer is crowded, in that its weakest molecule gains 1.2 eV less than a lone one in r²SCAN+rVV10. Any one molecule's loss can relieve that, so a fast loss may only thin the layer."]}}, "notes_on_the_results": {"doubts": ["The program warned of the cell with 6 molecules (density in vacuum)."]}}, "Al₂O₃": {"form": "a layer of C₅HO₂F₆ from Hhfac, held by O–Al bonds, in place of some of the face's OH (Hhfac + OH* → C₅HO₂F₆* + H₂O)", "molecules_in_the_cell": 3, "molecules_per_nm2": 2.7, "height_Å": 3.5, "bonds_to_the_face": {"O–Al": {"for_each_molecule": 1.3, "mean_Å": 1.84}}, "hydrogen_bonds": {"the face's O–H to its O": {"for_each_molecule": 1.0, "mean_Å": 1.76}}, "share_of_the_face_hidden_from_above": 0.95, "widest_opening_from_above_Å": 1.4, "widest_opening_with_one_missing_Å": 2.9, "face's_protons_left_in_the_cell": {"O–H": 5}, "energy_of_adding_the_first_eV": {"r²SCAN+rVV10": -0.92, "rev-vdW-DF2": -0.72, "optB88-vdW": -0.99, "HSE06-D3(BJ)": -0.87, "ωB97M-V": -0.99, "spread": "0.27 eV (29%)"}, "loss_by_heat": {"equation": "C₅HF₆O₂* + H* → Hhfac", "doubts": ["Some of these results are doubtful; see the notes after them."], "reaction_energy_with_the_by_product_in_the_gas_eV": {"r²SCAN+rVV10": 2.05, "rev-vdW-DF2": 1.56, "optB88-vdW": 2.02, "HSE06-D3(BJ)": 1.59, "ωB97M-V": 2.05, "spread": "0.49 eV (24%)"}, "vibrations": "calculated", "log10_rate_per_molecule_per_second": {"r²SCAN+rVV10": [0.2, 4.2, 6.5], "rev-vdW-DF2": [4.1, 6.2, 7.5], "optB88-vdW": [0.5, 4.5, 6.9], "HSE06-D3(BJ)": [3.0, 5.3, 6.8], "ωB97M-V": [0.2, 6.4]}, "notes_on_the_results": {"doubts": ["The layer is crowded, in that its weakest molecule gains 0.9 eV less than a lone one in r²SCAN+rVV10. Any one molecule's loss can relieve that, so a fast loss may only thin the layer."]}}, "loss_by_H₂": {"equation": "C₅HF₆O₂* + H₂ → Hhfac + H*", "doubts": ["Some of these results are doubtful; see the notes after them."], "reaction_energy_with_the_by_product_in_the_gas_eV": {"r²SCAN+rVV10": 2.34, "rev-vdW-DF2": 1.93, "optB88-vdW": 2.46, "HSE06-D3(BJ)": 1.8, "ωB97M-V": 2.3, "spread": "0.66 eV (28%)"}, "vibrations": "calculated", "log10_rate_per_molecule_per_second": {"r²SCAN+rVV10": [-14.0, -9.8, -7.4], "rev-vdW-DF2": [-13.3, -9.5, -7.1], "optB88-vdW": [-14.9, -10.2, -7.6], "HSE06-D3(BJ)": [-12.6, -9.0, -6.7], "ωB97M-V": [-14.8, -10.7, -8.1], "spread": [2.3, 1.7, 1.4]}, "notes_on_the_results": {"doubts": ["This is of H₂'s binding. No bound state of the whole molecule was found.", "The layer is crowded, in that its weakest molecule gains 0.9 eV less than a lone one in r²SCAN+rVV10. Any one molecule's loss can relieve that, so a fast loss may only thin the layer."]}}}}, "precursor_on_a_full_layer": {"TiN(100)": {"cell": "1.78 nm², with 230 atoms in the slab and its layer, 2×2 k-points and a cutoff of 570 eV", "whole_molecule": {"held_by": "no bond or hydrogen bond, going by distances", "shortest_distances_Å": {"its O to an inhibitor's H": 2.19}, "height_of_its_Mo_above_the_undisturbed_layer's_highest_heavy_atom_Å": 1.3, "bader_charge_of_the_bound_molecule_e": -0.07, "binding_energy_eV": {"r²SCAN+rVV10": -0.41, "rev-vdW-DF2": -0.28, "optB88-vdW": -0.45, "spread": "0.17 eV (41%)"}, "vibrations": "estimated", "desorption": {"log10_rate_constant_per_second": {"r²SCAN+rVV10": ["at once", "at once", "at once"], "rev-vdW-DF2": ["at once", "at once", "at once"], "optB88-vdW": ["at once", "at once", "at once"]}}}, "other_reactions": [{"equation": "[C₅HF₆O₂]* + MoO₂Cl₂ → Cl* + [C₅HF₆O₂]MoO₂Cl*, where the inhibitor's group is in square brackets", "doubts": ["Some of these results are doubtful; see the notes after them."], "r²SCAN+rVV10": {"reaction_energy_eV": 0.34}, "notes_on_the_results": {"doubts": ["At 400 °C its product mostly falls back.", "Other bonds changed too, or an inhibitor was pushed up, and the energies include that."]}}]}, "Al₂O₃": {"note": "These take the layer as given, though r²SCAN+rVV10 doesn't show it to stay at 250 or 400 or 550 °C.", "cell": "1.11 nm², with 147 atoms in the slab and its layer, 1×1 k-points and a cutoff of 570 eV", "not_searched": ["The products of an attack at the O that anchors the inhibitor, with a ligand going to the face's Al didn't keep their bonds as DFT relaxed them."], "whole_molecule": {"held_by": "no bond or hydrogen bond, going by distances", "shortest_distances_Å": {"its Mo to an inhibitor's F": 3.21}, "height_of_its_Mo_above_the_undisturbed_layer's_highest_heavy_atom_Å": 0.3, "bader_charge_of_the_bound_molecule_e": 0.02, "binding_energy_eV": {"r²SCAN+rVV10": -0.49, "rev-vdW-DF2": -0.36, "optB88-vdW": -0.58, "HSE06-D3(BJ)": -0.45, "ωB97M-V": -0.47, "spread": "0.22 eV (45%)"}, "vibrations": "estimated", "desorption": {"log10_rate_constant_per_second": {"r²SCAN+rVV10": ["at once", "at once", "at once"], "rev-vdW-DF2": ["at once", "at once", "at once"], "optB88-vdW": [12.2, "at once", "at once"], "HSE06-D3(BJ)": ["at once", "at once", "at once"], "ωB97M-V": ["at once", "at once", "at once"]}}}, "fastest_reaction_by_r²SCAN+rVV10_at_400_C": {"equation": "O–H* + MoO₂Cl₂ → O–MoO₂Cl* + HCl", "sort": "exchange of its Cl with the face's O–H", "lengths_at_its_top_Å": {"O–H, parting": 1.45, "H–Cl, forming": 1.41, "Mo–O, forming": 1.94}, "reaction_energy_with_the_by_product_in_the_gas_eV": {"r²SCAN+rVV10": 0.29, "rev-vdW-DF2": 0.62, "optB88-vdW": 0.39, "HSE06-D3(BJ)": 0.33, "ωB97M-V": 0.16, "spread": "0.46 eV (159%)"}, "vibrations": "calculated and estimated", "log10_prefactor_per_second_at_400_C": 11.6}}}, "precursor_on_a_layer_with_one_molecule_missing": {"TiN(100)": {"cell": "1.78 nm², with 216 atoms in the slab and its layer, 2×2 k-points and a cutoff of 570 eV", "whole_molecule": {"held_by": "bonding of its O to the face's Ti, bonding of its Cl to the face's Ti and bonding of its Mo to the face's N", "shortest_distances_Å": {"its Cl to the face's Ti": 2.44, "its O to the face's Ti": 1.88}, "height_of_its_Mo_above_the_undisturbed_layer's_highest_heavy_atom_Å": -3.2, "bader_charge_of_the_bound_molecule_e": -1.17, "binding_energy_eV": {"r²SCAN+rVV10": -2.97, "rev-vdW-DF2": -2.25, "optB88-vdW": -2.57, "spread": "0.72 eV (24%)"}, "vibrations": "estimated", "desorption": {"log10_prefactor_per_second_at_400_C": 19.1, "log10_rate_constant_per_second": {"r²SCAN+rVV10": [-8.9, -2.6, 1.3], "rev-vdW-DF2": [-1.9, 2.8, 5.8], "optB88-vdW": [-5.0, 0.4, 3.8], "spread": [7.0, 5.4, 4.5]}}}, "fastest_reaction_by_r²SCAN+rVV10_at_400_C": {"equation": "[C₅HF₆O₂]* + MoO₂Cl₂ → Cl* + [C₅HF₆O₂]MoO₂Cl*, where the inhibitor's group is in square brackets", "doubts": ["Some of these results are doubtful; see the notes after them."], "sort": "an attack at the F that anchors the inhibitor, with a ligand going to the face's Ti", "vibrations": "estimated", "notes_on_the_results": {"doubts": ["A constrained structure stands in for its transition state, so its rate is rough.", "No top was located before its product, and none is given. A constrained structure beyond that product stands in for one in its rates, which would be about the same without it.", "Other bonds changed too, or an inhibitor was pushed up, and the energies include that."]}}, "other_reactions": [{"equation": "MoO₂Cl₂ → MoO₂Cl* + Cl*", "notes_on_the_results": {"doubts": ["At 400 °C its product mostly falls back."]}}]}, "Al₂O₃": {"note": "These take the layer as given, though r²SCAN+rVV10 doesn't show it to stay at 250 or 400 or 550 °C.", "cell": "1.11 nm², with 135 atoms in the slab and its layer, 1×1 k-points and a cutoff of 570 eV", "doubts": ["Some of these results are doubtful; see the notes after them."], "whole_molecule": {"held_by": "bonding of its O to the face's Al", "shortest_distances_Å": {"its O to the face's Al": 2.09}, "height_of_its_Mo_above_the_undisturbed_layer's_highest_heavy_atom_Å": -2.2, "bader_charge_of_the_bound_molecule_e": 0.02, "binding_energy_eV": {"r²SCAN+rVV10": -0.81, "rev-vdW-DF2": -0.48, "optB88-vdW": -0.77, "HSE06-D3(BJ)": -0.61, "ωB97M-V": -0.74, "spread": "0.33 eV (41%)"}, "vibrations": "estimated", "desorption": {"log10_rate_constant_per_second": {"r²SCAN+rVV10": [11.9, "at once", "at once"], "rev-vdW-DF2": ["at once", "at once", "at once"], "optB88-vdW": [12.3, "at once", "at once"], "HSE06-D3(BJ)": ["at once", "at once", "at once"], "ωB97M-V": [12.6, "at once", "at once"]}}}, "fastest_reaction_by_r²SCAN+rVV10_at_400_C": {"equation": "O–H* + MoO₂Cl₂ → O–MoO₂Cl* + HCl", "sort": "exchange of its Cl with the face's O–H", "lengths_at_its_top_Å": {"O–H, parting": 1.13, "H–Cl, forming": 1.61, "Mo–O, forming": 2.19}, "reaction_energy_with_the_by_product_in_the_gas_eV": {"r²SCAN+rVV10": -0.19, "rev-vdW-DF2": 0.07, "optB88-vdW": -0.16, "HSE06-D3(BJ)": -0.09, "ωB97M-V": -0.13, "spread": "0.26 eV (137%)"}, "desorption_barrier_of_the_by_product_eV": {"r²SCAN+rVV10": 0.18, "rev-vdW-DF2": 0.07, "optB88-vdW": 0.13, "HSE06-D3(BJ)": 0.09, "ωB97M-V": 0.16, "spread": "0.11 eV (61%)"}, "vibrations": "calculated and estimated", "log10_prefactor_per_second_at_400_C": 13.2}, "notes_on_the_results": {"doubts": ["D3's coefficients for Mo switch near these structures, by a step of about 0.12 eV for each such atom, so HSE06-D3(BJ)'s values are less sure."]}}}, "comparison": {"about": "These are calculated steps on ideal slabs, and no forecast of whether or where a film grows, even where the methods agree. A rule that we built on such steps called 22 of 50 published cases of selective deposition rightly (44%), where always saying “no selectivity” gets 25. What follows comes from the same states as the rates above. The precursor's uptake is how often an empty site gains it for at least a second. Where the bound molecule stays that long, every collision is assumed to count, less any that a calculated saddle before that state turns back. Otherwise it's the collisions times the chance of its likeliest reaction that leaves its central atom there. It has a range where a product can fall back or carry that atom off, or where the whole molecule, if it ignored its neighbours, would fill most sites but leaves within a second, as the further step that uses that state up takes a second or no time. Where r²SCAN+rVV10 has a by-product leave within that second, its calculated exit is the further step, and gives no range. By our own criterion the inhibitor stays where a lone molecule takes the layer's form within 100 s at 100 Pa, and then can't return to the gas within a second. A form that loses an H to a metal, or an acidic one to a bare metallic nitride's N or a metal's adsorbed O (whose hop to the metal is assumed), stays instead unless it's over 0.2 eV uphill in free energy, with that H adsorbed or gone as H₂ at 0.1 Pa, and always where we lack the H's energy. The layer is then taken to be complete, unless heat removes one of its molecules, or takes one over the top of a scission on a metal (other than a β hydrogen's), within a second, which may only thin it, and the precursor then has no rate. Nor has it where a form that wouldn't last crosses such a top, or loses one of two fragments other than H, sooner than it returns to the gas. Otherwise, where no form stays the surface is taken to be clean, though a few molecules may still break there, and where only another form does, whose layer wasn't calculated, the precursor has no rate. A layer is full by our own cut-off on what a further molecule gains, and a missing molecule's site is as it was before the inhibitor came. Further bonds, cross-links and reactions of a molecule's leftover ligands are left out, and only a few sorts of loss were searched. A form that has given off a by-product is assumed not to return, though on a hydroxylated oxide it might, by taking a neighbouring OH's proton.", "the_inhibitor's_fate": {"TiN(100)": {"note": "These leave out its decomposition, which has no calculated rate.", "r²SCAN+rVV10": ["stays unless it decomposes", "stays unless it decomposes", "stays unless it decomposes"], "rev-vdW-DF2": ["stays unless it decomposes", "stays unless it decomposes", "stays unless it decomposes"], "optB88-vdW": ["stays unless it decomposes", "stays unless it decomposes", "stays unless it decomposes"]}, "Al₂O₃": {"r²SCAN+rVV10": ["thins or decomposes", "thins or decomposes", "thins or decomposes"], "rev-vdW-DF2": ["thins or decomposes", "thins or decomposes", "thins or decomposes"], "optB88-vdW": ["thins or decomposes", "thins or decomposes", "thins or decomposes"], "HSE06-D3(BJ)": ["thins or decomposes", "thins or decomposes", "thins or decomposes"], "ωB97M-V": ["thins or decomposes", "thins or decomposes", "thins or decomposes"]}}, "at_400_C": {"the inhibitor": "By r²SCAN+rVV10, on TiN(100) the inhibitor stays unless it decomposes, and on Al₂O₃ it thins or decomposes. On TiN(100) no rate is given for the layer's loss by heat. On Al₂O₃ heat removes a better-held molecule of the layer in about 10^-4 s (C₅HF₆O₂* + H* → Hhfac, +2.1 eV), which may only thin it, as it's crowded. What that leaves can differ from the calculated gap."}}}